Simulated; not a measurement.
{"formula": "W3Mn3C", "space_group": "Fd-3m", "property": "orbital make-up of the electronic states", "method": {"name": "r²SCAN, with Löwdin's projections of the states", "program": "our DFT code", "known_error": "In our tests on 61 crystals, our DFT code and VASP agreed within 0.05 eV on a centre and 1 point on a share nine times in ten, but another choice of orbitals often changes a share by 10 to 60% of itself, and typically moves a centre by 0.1 eV, or by 0.3 for an early metal's d and 0.7 for a metal's p."}, "notes": ["Our DFT code projects the states on free atoms' orbitals, made orthogonal by Löwdin's method, and our own script averages over energy, so counts and shares are approximate.", "A shell's centre is the mean energy of the middle 80% of its filled states, over all its element's atoms, and its marks are the means around their 10% and 90% points. Its count includes its share of the bonds, so a formally empty shell has one too.", "Energies are from the Fermi level, and states are counted down to −12 eV, or −17 for W 5d and C 2p. A shell may have gaps between its marks, so its centre is a mean and needn't be a level. Weight in a distant band can pull a mark far out, and the centre too.", "Densities of states are of both spins, and are converged to about 5%, except beside narrow peaks and in dips. Those at the Fermi level are averaged over about 0.1 eV, so beside a steep edge they take in its tail.", "The rest of the states lies in shells that aren't named, such as most elements' outer s, or in no orbital, as between the atoms. Most metals' empty p shells aren't projected on, so their neighbours' counts and shares take in part of that weight.", "These states are calculated without spin–orbit coupling, which would split W 5d.", "The remaining notes are on the crystal's structure and ground state.", "r²SCAN can give a metal moments that are too large, or that the real one lacks, and can choose the wrong order."], "values": {"filled_shells": {"W 5d": {"electrons_per_atom": 5.0, "centre_eV": -3.05, "lower_mark_eV": -6.7, "upper_mark_eV": -0.6}, "Mn 3d": {"electrons_per_atom": 5.7, "centre_eV": -2.7, "lower_mark_eV": -4.3, "upper_mark_eV": -0.6}, "C 2p": {"electrons_per_atom": 3.3, "centre_eV": -5.66, "lower_mark_eV": -7.6, "upper_mark_eV": -2.7}}, "states_at_the_fermi_level_per_eV_per_atom": 0.41, "mean_states_per_eV_per_atom_in_ranges_from_the_fermi_level": {"−1.5 to 0 eV": 0.85, "−0.3 to 0 eV": 0.69, "0 to 0.3 eV": 0.53, "0 to 1.5 eV": 0.69}, "shares_at_the_fermi_level_percent": {"W 5d": 48, "Mn 3d": 44, "C 2p": 2, "the rest": 6}, "states_at_the_fermi_level_per_eV_per_atom_of_its_element": {"W 5d": 0.46, "Mn 3d": 0.43, "C 2p": 0.052}}, "structure": {"origin_choice": 2, "cell": {"a": 11.264}, "sites": [["W", "48f", 0.4353, 0.125, 0.125], ["Mn", "16c", 0, 0, 0], ["Mn", "32e", 0.2079, 0.2079, 0.2079], ["C", "16d", 0.5, 0.5, 0.5]], "relaxed_in": "r²SCAN", "starting_structure": "a calculated one from the Materials Project"}, "ground_state": {"method": "r²SCAN", "program": "our DFT code", "energy_above_hull_meV_per_atom": 68, "magnetic_order": "ferrimagnetic"}, "notes_on_the_results": {"notes": ["Within 1.5 eV of the Fermi level the density of states, per eV and atom and averaged over about 0.1 eV, is highest (1.35) at −0.75 eV. It stays above half of that from −1.03 to −0.12 eV. Within 1.5 eV of the Fermi level it is lowest (0.40) at +0.05 eV."]}, "run_times": {"this_property": ["Our DFT code, r²SCAN single point with density of states (28 atoms, 6×6×6 k-mesh, 10×10×10 k-mesh for the density of states, spin-polarised): 91 s on 16 vCPUs (AMD EPYC)."]}}